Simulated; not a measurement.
{"formula": "Ag2GeSeS2", "space_group": "Cmc2_1", "property": "Seebeck coefficient against doping and temperature", "of": {"carriers": "electrons"}, "method": {"name": "Boltzmann equation at a constant relaxation time, on HSE06's bands with spin–orbit coupling, as our own script fitted them to its levels and r²SCAN's", "program": "The DFT code and BoltzTraP2 26.3.1", "known_error": "In our tests on 16 doped crystals with gaps under 1 eV in r²SCAN, it missed 66 measured coefficients by 20 μV/K in the median, and nine in ten by under 70."}, "notes": ["BoltzTraP2 interpolated the bands from 182 k-points that symmetry leaves distinct, and misses further points near the edges by about 1 meV.", "Each mass is that of one parabolic band with as many electrons and the same conductivity or Seebeck coefficient.", "The values without an axis are for grains of all orientations side by side.", "While one sign of carrier conducts, the coefficient depends on how the relaxation time changes with energy, and not on its length. The second set of values has scattering in proportion to the density of states, which in doped crystals missed measurements by more, nearly always falling short, and sometimes had the wrong sign.", "The highest power factor is sought among the dopings of 10¹⁷ to 10²¹ per cm³ that give the coefficient the carriers' own sign, and leave the Fermi level within 0.5 eV of the gap.", "Doping only moves the Fermi level in the static crystal's bands, which is crude at 10²¹ per cm³. Phonon drag and polarons are left out, and whether the crystal can be so doped or so heated isn't calculated.", "The remaining notes are on the crystal's structure and ground state.", "r²SCAN puts Cu's and Ag's filled d levels too high, so such a compound's gap is typically 0.6 to 1.1 eV too narrow, and can close."], "caution": "Some of these results are doubtful; see the notes after them.", "values": {"net_doping_per_cm3": [1e+18, 1e+19, 1e+20, 1e+21], "seebeck_coefficient_microvolt_per_K": {"300 K": [-275, -108, -30, null], "600 K": [-367, -182, -59, null], "900 K": [-425, -235, -89, null]}, "seebeck_coefficient_with_scattering_by_density_of_states_microvolt_per_K": {"300 K": [-223, -68, -4, null], "600 K": [-308, -127, -12, null], "900 K": [-360, -171, -25, null]}, "seebeck_coefficient_by_axis_microvolt_per_K": {"a": {"300 K": [-274, -107, -27, null], "600 K": [-365, -180, -54, null], "900 K": [-421, -230, -82, null]}, "b": {"300 K": [-276, -108, -29, null], "600 K": [-367, -182, -58, null], "900 K": [-425, -235, -88, null]}, "c": {"300 K": [-275, -108, -31, null], "600 K": [-368, -183, -62, null], "900 K": [-428, -238, -94, null]}}, "conductivity_over_relaxation_time_1e18_per_ohm_m_s": {"300 K": [0.15, 1.4, 9.7, null], "600 K": [0.14, 1.3, 9.3, null], "900 K": [0.12, 1.2, 8.5, null]}, "conductivity_over_relaxation_time_by_axis_1e18_per_ohm_m_s": {"a": {"300 K": [0.12, 1.1, 7.4, null], "600 K": [0.11, 1.0, 7.0, null], "900 K": [0.095, 0.91, 6.3, null]}, "b": {"300 K": [0.13, 1.2, 8.4, null], "600 K": [0.12, 1.1, 8.1, null], "900 K": [0.1, 1.0, 7.3, null]}, "c": {"300 K": [0.2, 1.9, 13, null], "600 K": [0.18, 1.7, 13, null], "900 K": [0.16, 1.6, 12, null]}}, "undoped_seebeck_coefficient_microvolt_per_K": {"900 K": -572}, "undoped_seebeck_coefficient_with_scattering_by_density_of_states_microvolt_per_K": {"900 K": -785}, "undoped_seebeck_coefficient_by_axis_microvolt_per_K": {"a": {"900 K": -590}, "b": {"900 K": -573}, "c": {"900 K": -562}}, "undoped_conductivity_over_relaxation_time_1e18_per_ohm_m_s": {"900 K": 0.00091}, "undoped_conductivity_over_relaxation_time_by_axis_1e18_per_ohm_m_s": {"a": {"900 K": 0.00071}, "b": {"900 K": 0.00079}, "c": {"900 K": 0.0012}}, "undoped_carriers_of_each_sign_per_cm3": {"900 K": 6400000000000000.0}, "fermi_level_above_the_conduction_band_bottom_eV": {"300 K": [-0.01, 0.08, 0.34, null], "600 K": [-0.09, 0.05, 0.33, null], "900 K": [-0.19, 0.0, 0.3, null]}, "conductivity_mass_in_electron_masses": {"300 K": [0.19, 0.2, 0.29, null], "600 K": [0.21, 0.22, 0.3, null], "900 K": [0.23, 0.24, 0.33, null]}, "seebeck_mass_in_electron_masses": {"300 K": [0.18, 0.18, 0.21, null], "600 K": [0.19, 0.19, 0.22, null], "900 K": [0.2, 0.2, 0.23, null]}, "highest_power_factor_over_relaxation_time_1e10_W_per_m_K2_s": {"300 K": 1.7, "600 K": 4.5, "900 K": 7.8}, "doping_at_that_power_factor_per_cm3": {"300 K": 7e+18, "600 K": 2e+19, "900 K": 4e+19}, "seebeck_coefficient_at_that_power_factor_microvolt_per_K": {"300 K": -134, "600 K": -138, "900 K": -145}, "gap_of_these_bands_eV": 1.45}, "structure": {"cell": {"a": 11.938, "b": 7.113, "c": 6.653}, "sites": [["Ag", "8b", 0.1678, 0.1428, 0], ["Ge", "4a", 0, 0.3344, 0.4588], ["Se", "4a", 0, 0.347, 0.8302], ["S", "8b", 0.1554, 0.1912, 0.3758]], "relaxed_in": "r²SCAN", "starting_structure": "a calculated one, made by putting other elements into a structure from the Materials Project or the Crystallography Open Database and relaxing it with the learned potential PET-OMat"}, "ground_state": {"method": "r²SCAN", "program": "dft", "energy_above_hull_meV_per_atom": 9, "magnetic_order": "none"}, "notes_on_the_results": {"notes": ["The bands are r²SCAN's, corrected by a fit to HSE06's own levels at 38 k-points. Near the edges the fit misses a point that is left out of it by about 4 meV, on average.", "The bands have a gap of 1.45 eV, against a gap of 0.78 eV in r²SCAN with spin–orbit coupling.", "Within 0.3 eV of their bottom, the conduction bands have minima at Γ (one valley).", "The undoped values hang on the gap, and the coefficient above all on the assumption that electrons and holes have the same relaxation time. At 900 K they hold only for a perfect crystal, since a real one's defects can outnumber so few carriers. At 900 K the coefficient can be tens of μV/K off, since the sums count no state over 18 kT from the Fermi level. At 300 and 600 K the gap is too wide for the sums to give them.", "A null Seebeck coefficient at one doping is where the Fermi level would lie over 0.5 eV beyond the gap, which wasn't calculated."]}, "run_times": {"this_property": ["r²SCAN+SOC single point with band energies, 8 runs (12 atoms, 72 k-points): from 22 s (bands at 4 k-points) to 71 s (bands at 88 k-points) on 16 vCPUs (AMD EPYC), summing to 5.4 min.", "Gaussian-process model of a hybrid's correction to the bands, 3 runs: 1 to 2 s each on 4 vCPUs (AMD EPYC), summing to 4 s.", "HSE06+SOC single point with band energies, 4 runs (12 atoms, 3×3×3 k-mesh, light settings): from 1.7 min (bands at 6 k-points) to 3.0 min (bands at 9 k-points) on 32 vCPUs (AMD EPYC), summing to 9.3 min.", "BoltzTraP2, band interpolation and Boltzmann transport (12 atoms, 16 bands, 182 irreducible k-points): 11 s on 4 vCPUs (AMD EPYC).", "BoltzTraP2, band interpolation and search for valleys (12 atoms, 16 bands, 182 irreducible k-points): 8 s on 4 vCPUs (AMD EPYC).", "Together these used 6.4 vCPU-hours."]}}